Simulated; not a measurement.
{"title": "SiH₂Cl₂(g) → SiHCl₂* + H*, at the two atoms of one dimer (bare Ge and bare Ge) on Si(001)-2×1, with its top layer of Ge", "sort": "dissociative adsorption", "process": "epitaxy on Si from the vapour, or its doping, pretreatment or contamination", "equation": "SiH₂Cl₂(g) → SiHCl₂* + H*", "surface": "Si(001)-2×1, with its top layer of Ge: rows of dimers, eight to a cell. It is clean. The site is the two atoms of one dimer (Ge and Ge), which are bare. In the equation, * marks a group on the surface.", "molecules": ["dichlorosilane"], "series": [{"series": "dissociative adsorption, as the top layers change (reaction: SiH₂Cl₂(g) → SiHCl₂* + H*; crystal: Si; face: (001)-2×1; cover of the other sites: none; site: the two atoms of one dimer)", "what_changes": "the top layers", "here": "with its top layer of Ge, at the two atoms of one dimer (bare Ge and bare Ge)"}, {"series": "dissociative adsorption, as the reaction changes (crystal: Si; face: (001)-2×1; cover of the other sites: none; top layers: with its top layer of Ge; at the two atoms of one dimer (bare Ge and bare Ge))", "what_changes": "the reaction", "here": "SiH₂Cl₂(g) → SiHCl₂* + H*"}], "method": {"slab": "The slab has 7 atomic layers, and was built at the bulk's r²SCAN+rVV10 lattice constants. Its lowest two layers are held, as is the underside's ending of H. The top's reconstruction and cover were chosen, and weren't tested against others. For this record DFT relaxed all but the 64 held atoms of the slab's 144 (Ge₁₆Si₉₆H₃₂), in a periodic cell of 15.37 by 15.37 Å at 90° (2.36 nm²) that is 27.5 Å high.", "dft": "Plane-wave PAW DFT in our DFT code, with a cutoff of 510 eV (around which the plane waves fade out), the single k-point (0.25, 0.25), Gaussian smearing of 0.02 eV and a dipole correction. Each gas is one molecule in a box, at the same cutoff. Structures were converged on r²SCAN+rVV10's own forces, to 0.03 eV/Å unless a doubt says otherwise, by our optimiser, in which a learned potential only chooses the next point. Each energy is then a single point with a search for lower electronic states, magnetic ones included. The values in HSE06-D3(BJ), rev-vdW-DF2 and RPBE are such single points on r²SCAN+rVV10's structures, and not those methods' own minima or saddles. RPBE has no dispersion term, so can put a state that dispersion binds, as it does a large adsorbed molecule, far too high.", "search": "Paths were searched with the potential PET-MAD (PET-MAD-S 1.6, learned from r²SCAN without spin), with D3(BJ) added. From 2 choices of reacting atoms it relaxed 209 poses with the bonds half made, tried to climb from 24 of them to saddles, and drove the bonds from 20 other starts, and found 19 paths, repeats included. Some of those tries were on this slab with its other bare atoms of group IV capped by H, since the potential can let them catch the fragments. A saddle from there was only a first guess on the bare slab. 3 of the lowest paths were then tried in DFT. The record gives one that runs downhill from the gas if there is one, and otherwise the lowest, preferring those without side reactions. Each saddle has a negative curvature in DFT, and was followed down on both sides. A lower path, or another reaction altogether, may exist. Any barrier between the gas and the path's start wasn't searched for in DFT.", "zero_point_terms": "They are harmonic, from the vibrations of 11 atoms at and around the reacting bonds, with all the others held. Each is for r²SCAN+rVV10's own states, and needn't suit a method whose value is between others.", "warnings": "The optimiser's points go through the program's interface for dynamics, which can warn of a trajectory's energy whenever the search jumps to an unrelated structure. A real change of electronic state at a given structure shows against its single point, and is then listed as a doubt."}, "known_errors": ["This sort of step missed our check against measurements. Against 3 measured activation energies of hydrides' and HCl's sticking on Si(001) and Ge(001), with zero-point terms added and the lowest of our mechanisms for each, r²SCAN+rVV10 was off by 0.33 eV on average (98% of their mean size), and too low in each. On the same structures the error was 0.26 eV (77%) in HSE06-D3(BJ), 0.21 eV (62%) in rev-vdW-DF2, 0.19 eV (57%) in RPBE. An apparent activation energy of sticking is only a rough measure of the saddle's energy from the gas.", "In 94 random steps of this kind, a second search with two to four times the tries found a path more than 0.1 eV lower, or one with no barrier, in 6, where barriers averaged 1.0 eV. Six slower ones hadn't ended, and neither search can find a mechanism that wasn't among its routes.", "On our structures, mostly of non-metals, VASP's single points repeated 133 of r²SCAN+rVV10's barriers to 0.008 eV on average (1% of their mean size), and 159 reaction energies to 0.012 eV (1%). A finer k-mesh moved such values by under 0.01 eV on average (under 1%), and by 0.17 eV at most.", "Energies are electronic ones, extrapolated to no smearing, with no zero-point, thermal or entropy terms and no spin–orbit coupling. They hold for this slab and coverage, and the slab's size wasn't varied for this case."], "reacting_bonds": {"site_and_mechanism": "SiHCl₂ goes to a surface Ge atom and H to the other", "bonds_to_form": ["Si145–Ge12", "H148–Ge11"], "bonds_to_break": ["Si145–H148"]}, "outcome": "One saddle was found on the path.", "values": [{"quantity": "barrier", "definition": "The energy of the saddle less that of the adsorbed complex. The path itself starts 0.14 eV above the latter, and no barrier between those two was calculated.", "eV": {"r²SCAN+rVV10": 0.58, "HSE06-D3(BJ)": 0.64, "rev-vdW-DF2": 0.64, "RPBE": 0.65}, "agreement": "The slab's 3 methods with dispersion span 0.06 eV, or 10% of r²SCAN+rVV10's value.", "zero_point_term_to_add_eV": {"r²SCAN+rVV10": -0.04}}, {"quantity": "saddle's energy from the gas", "definition": "The energy of the saddle less that of the reactants apart. It's negative where the saddle lies below the gas's level.", "eV": {"r²SCAN+rVV10": 0.1, "HSE06-D3(BJ)": 0.02, "rev-vdW-DF2": 0.2, "RPBE": 0.8}, "agreement": "The slab's 3 methods with dispersion agree on the sign, and span 0.18 eV. RPBE, without dispersion, has the same sign as r²SCAN+rVV10.", "zero_point_term_to_add_eV": {"r²SCAN+rVV10": -0.02}}, {"quantity": "reverse barrier", "definition": "The energy of the saddle less that of the path's end.", "eV": {"r²SCAN+rVV10": 1.91, "HSE06-D3(BJ)": 2.0, "rev-vdW-DF2": 1.7, "RPBE": 1.58}, "agreement": "The slab's 3 methods with dispersion span 0.30 eV, or 16% of r²SCAN+rVV10's value.", "zero_point_term_to_add_eV": {"r²SCAN+rVV10": -0.03}}, {"quantity": "largest rise", "definition": "Each method's own largest rise from one state to a later one, between the reactants and the products, among the states that it calculated. In r²SCAN+rVV10 it's from the adsorbed complex to the saddle.", "eV": {"r²SCAN+rVV10": 0.58, "HSE06-D3(BJ)": 0.64, "rev-vdW-DF2": 0.64, "RPBE": 0.8}, "agreement": "The slab's 3 methods with dispersion span 0.06 eV, or 10% of r²SCAN+rVV10's value.", "zero_point_term_to_add_eV": {"r²SCAN+rVV10": -0.04}}, {"quantity": "adsorption energy", "definition": "The energy of the adsorbed complex less that of the reactants apart. It's negative where the gas binds, before it reacts. Only places near the reacting sites were searched.", "eV": {"r²SCAN+rVV10": -0.47, "HSE06-D3(BJ)": -0.62, "rev-vdW-DF2": -0.44, "RPBE": 0.16}, "agreement": "The slab's 3 methods with dispersion agree on the sign, and span 0.18 eV, or 38% of r²SCAN+rVV10's value. RPBE, without dispersion, has the opposite sign to r²SCAN+rVV10.", "zero_point_term_to_add_eV": {"r²SCAN+rVV10": 0.01}}, {"quantity": "reaction energy", "definition": "The energy of the path's end less that of the reactants apart. It's negative where the step releases energy. The product is the minimum in which this path ends, and may not be the lowest.", "eV": {"r²SCAN+rVV10": -1.8, "HSE06-D3(BJ)": -1.97, "rev-vdW-DF2": -1.51, "RPBE": -0.78}, "agreement": "The slab's 3 methods with dispersion agree on the sign, and span 0.46 eV, or 26% of r²SCAN+rVV10's value. RPBE, without dispersion, has the same sign as r²SCAN+rVV10.", "zero_point_term_to_add_eV": {"r²SCAN+rVV10": 0.01}}], "rate_constants": {"about": "log₁₀ of rates in s⁻¹ over one saddle at one site, by harmonic transition-state theory. Each takes its method's energies, and r²SCAN+rVV10's quantum vibrations of the atoms that the zero-point terms cover, with those under 50 cm⁻¹ raised to that. The spread is that of the methods with dispersion. It isn't the whole error, since tunnelling, other paths, anharmonic motion and the other atoms' entropy are left out. None is given where a barrier is too low for the theory, or from a molecule that the method binds by under 3kT. They haven't been checked against measurements, and aren't rates of growth or etching.", "tables": [{"of": "From the gas over the saddle. It's for a free site and an ideal gas at 1 Torr, and holds while adsorbed molecules mostly desorb again. None is given where they would mostly fill the site.", "rates": [{"celsius": 400, "log10_per_second": {"r²SCAN+rVV10": 0.3, "HSE06-D3(BJ)": 0.9, "rev-vdW-DF2": -0.4, "RPBE": -4.9}, "spread_in_decades": 1.3}, {"celsius": 600, "log10_per_second": {"r²SCAN+rVV10": 0.7, "HSE06-D3(BJ)": 1.1, "rev-vdW-DF2": 0.1, "RPBE": -3.4}, "spread_in_decades": 1.0}, {"celsius": 800, "log10_per_second": {"r²SCAN+rVV10": 0.9, "HSE06-D3(BJ)": 1.3, "rev-vdW-DF2": 0.5, "RPBE": -2.4}, "spread_in_decades": 0.8}, {"celsius": 1000, "log10_per_second": {"r²SCAN+rVV10": 1.1, "HSE06-D3(BJ)": 1.4, "rev-vdW-DF2": 0.7, "RPBE": -1.7}, "spread_in_decades": 0.7}]}, {"of": "From the adsorbed complex over the saddle. The molecule can desorb instead, so this doesn't rank gases by how readily they react.", "rates": [{"celsius": 400, "log10_per_second": {"r²SCAN+rVV10": 7.9, "HSE06-D3(BJ)": 7.5, "rev-vdW-DF2": 7.5, "RPBE": null}, "spread_in_decades": 0.4}, {"celsius": 600, "log10_per_second": {"r²SCAN+rVV10": 8.9, "HSE06-D3(BJ)": 8.5, "rev-vdW-DF2": 8.5, "RPBE": null}, "spread_in_decades": 0.4}, {"celsius": 800, "log10_per_second": {"r²SCAN+rVV10": 9.5, "HSE06-D3(BJ)": 9.2, "rev-vdW-DF2": 9.2, "RPBE": null}, "spread_in_decades": 0.3}, {"celsius": 1000, "log10_per_second": {"r²SCAN+rVV10": 9.9, "HSE06-D3(BJ)": 9.6, "rev-vdW-DF2": 9.6, "RPBE": null}, "spread_in_decades": 0.3}]}, {"of": "Backwards from the path's end over the saddle.", "rates": [{"celsius": 400, "log10_per_second": {"r²SCAN+rVV10": -0.9, "HSE06-D3(BJ)": -1.6, "rev-vdW-DF2": 0.6, "RPBE": 1.5}, "spread_in_decades": 2.2}, {"celsius": 600, "log10_per_second": {"r²SCAN+rVV10": 2.4, "HSE06-D3(BJ)": 1.8, "rev-vdW-DF2": 3.5, "RPBE": 4.2}, "spread_in_decades": 1.7}, {"celsius": 800, "log10_per_second": {"r²SCAN+rVV10": 4.4, "HSE06-D3(BJ)": 4.0, "rev-vdW-DF2": 5.3, "RPBE": 5.9}, "spread_in_decades": 1.3}, {"celsius": 1000, "log10_per_second": {"r²SCAN+rVV10": 5.8, "HSE06-D3(BJ)": 5.4, "rev-vdW-DF2": 6.6, "RPBE": 7.1}, "spread_in_decades": 1.2}]}]}, "states": {"about": "All of these are r²SCAN+rVV10's, unless a key names another method. An atom's number is its place in the cell, and a bonded neighbour is any atom within about 1.3 times the sum of the covalent radii, which at a saddle can be a mere contact. Energies count from the surface before the step, with any arriving gas far away. An imaginary wavenumber is from DFT's curvature along a direction that the optimiser's model gave, so its size is a lower limit. Stiff vibrations are the harmonic ones above 1300 cm⁻¹, of the atoms around the reacting bonds alone. Bader's charges are left out where their basins were doubtful, and on a slab with covalent bonds between like atoms, where their signs can mislead. Löwdin's are on another scale, and are too positive by the electrons that their orbitals miss, as their mean shows. A slab's gap and edges are those of the whole thin slab at its k-points, surface states and underside included, so they aren't the material's own. Those points omit Γ, so they can overstate even the slab's gap, and serve only to compare states. Where a molecule has no bound empty level, its LUMO is a state of its box. The dipole is the whole cell's, and is positive where its positive end is on top.", "in_order": [{"state": "the surface before the step", "is": "a minimum", "bonded_neighbours_Å": {"Ge11": "Si23 2.37, Si27 2.37, Ge12 2.52", "Ge12": "Si24 2.45, Si28 2.46, Ge11 2.52"}, "loewdin_charges_e": {"Ge11": 0.19, "Ge12": -0.14, "mean of all atoms": 0.04}, "gap_eV": {"r²SCAN+rVV10": 0.88, "HSE06-D3(BJ)": 1.3}, "band_edges_from_the_vacuum_eV": {"r²SCAN+rVV10": {"highest_filled": -5.35, "lowest_empty": -4.47}, "HSE06-D3(BJ)": {"highest_filled": -5.51, "lowest_empty": -4.21}}, "dipole_e_Å": -0.07}, {"state": "the arriving gas", "is": "a molecule of SiH₂Cl₂", "lengths_Å": {"Si145–H148": 1.47}, "stiff_vibrations_per_cm": [2268, 2280], "bonded_neighbours_Å": {"Si145": "H148 1.47, H149 1.47, Cl146 2.04, Cl147 2.04", "H148": "Si145 1.47"}, "loewdin_charges_e": {"Si145": 0.97, "H148": -0.08, "mean of all atoms": 0.07}, "homo_lumo_gap_eV": {"r²SCAN+rVV10": 7.38, "HSE06-D3(BJ)": 8.03}}, {"state": "the adsorbed complex", "is": "a minimum off the path, the lowest that was found with the gas whole, which may lie at another site", "energy_eV": -0.47, "lengths_Å": {"Si145–H148": 1.47, "Cl146–Ge11": 2.88, "Si145–Ge15": 3.8}, "stiff_vibrations_per_cm": [2262, 2297], "bonded_neighbours_Å": {"Ge11": "Si27 2.38, Si23 2.38, Ge12 2.54", "Ge15": "Si27 2.45, Si31 2.45, Ge16 2.51", "Si145": "H148 1.47, H149 1.47, Cl147 2.03, Cl146 2.08", "Cl146": "Si145 2.08", "H148": "Si145 1.47"}, "loewdin_charges_e": {"Ge11": 0.18, "Ge15": -0.2, "Si145": 0.93, "Cl146": -0.17, "H148": -0.06, "mean of all atoms": 0.04}, "gap_eV": {"r²SCAN+rVV10": 0.9, "HSE06-D3(BJ)": 1.31}, "dipole_e_Å": 0.04}, {"state": "the path's start", "is": "a minimum", "energy_eV": -0.33, "lengths_Å": {"Si145–Ge12": 4.05, "H148–Ge11": 2.14, "Si145–H148": 1.51}}, {"state": "the saddle", "is": "a saddle", "energy_eV": 0.1, "lengths_Å": {"Si145–Ge12": 2.85, "H148–Ge11": 1.81, "Si145–H148": 1.61}, "angles_deg": {"H148–Si145–Ge12": 78, "Si145–H148–Ge11": 128}, "imaginary_wavenumber_per_cm": 160, "stiff_vibrations_per_cm": [1489, 2203], "bonded_neighbours_Å": {"Ge11": "H148 1.81, Si23 2.38, Si27 2.38, Ge12 2.51", "Ge12": "Si28 2.41, Si24 2.41, Si145 2.85, Ge11 2.51", "Si145": "H149 1.48, H148 1.61, Cl147 2.06, Cl146 2.06, Ge12 2.85", "H148": "Si145 1.61, Ge11 1.81"}, "loewdin_charges_e": {"Ge11": 0.15, "Ge12": -0.19, "Si145": 0.91, "H148": -0.09, "mean of all atoms": 0.04}, "gap_eV": {"r²SCAN+rVV10": 0.93, "HSE06-D3(BJ)": 1.32}, "dipole_e_Å": -0.12}, {"state": "the path's end", "is": "a minimum", "energy_eV": -1.8, "lengths_Å": {"Si145–Ge12": 2.37, "H148–Ge11": 1.54, "Si145–H148": 4.21}, "stiff_vibrations_per_cm": [2054, 2236], "bonded_neighbours_Å": {"Ge11": "H148 1.54, Si27 2.39, Si23 2.39, Ge12 2.50", "Ge12": "Si145 2.37, Si28 2.39, Si24 2.39, Ge11 2.50", "Si145": "H149 1.48, Cl147 2.06, Cl146 2.06, Ge12 2.37", "H148": "Ge11 1.54"}, "loewdin_charges_e": {"Ge11": 0.07, "Ge12": -0.1, "Si145": 0.82, "H148": -0.01, "mean of all atoms": 0.04}, "gap_eV": {"r²SCAN+rVV10": 0.92, "HSE06-D3(BJ)": 1.33}, "dipole_e_Å": -0.07}]}, "structures": {"about": "Positions in Å of the reacting groups and the atoms that hold them, with the vacuum along +z. The slab is periodic in its plane, so two bonded atoms may be printed a cell apart. The minima and saddles are r²SCAN+rVV10's.", "the path's start": "Ge11 8.61 7.69 14.66; Ge12 11.03 7.69 15.41; Si23 7.77 5.64 13.79; Si24 11.46 5.89 13.79; Si27 7.77 9.74 13.79; Si28 11.46 9.48 13.79; Si145 7.98 7.67 18.08; Cl146 9.05 6.01 18.52; Cl147 9.03 9.35 18.52; H148 7.71 7.67 16.60; H149 6.70 7.67 18.81", "the saddle": "Ge11 8.50 7.69 14.66; Ge12 10.94 7.69 15.23; Si23 7.76 5.60 13.78; Si24 11.46 5.84 13.77; Si27 7.76 9.77 13.78; Si28 11.46 9.54 13.77; Si145 9.38 7.68 17.61; Cl146 10.31 5.89 18.03; Cl147 10.28 9.48 18.03; H148 8.25 7.68 16.45; H149 8.32 7.67 18.65", "the path's end": "Ge11 8.28 7.69 14.99; Ge12 10.78 7.69 15.00; Si23 7.79 5.67 13.79; Si24 11.44 5.79 13.71; Si27 7.78 9.70 13.79; Si28 11.44 9.59 13.71; Si145 11.98 7.69 17.04; Cl146 13.20 6.03 17.10; Cl147 13.19 9.36 17.10; H148 7.81 7.69 16.45; H149 11.18 7.69 18.29"}, "run_times": ["relaxations with the learned potential PET-MAD and D3(BJ) (144 atoms): 23 s on 8 vCPUs (Intel Xeon).", "r²SCAN+rVV10 relaxation in our DFT code, with the learned potential PET-MAD choosing the steps, 5 runs (144 to 149 atoms): 54 to 209 s each on 16 vCPUs (AMD EPYC).", "r²SCAN+rVV10 single point in our DFT code, with a search for lower electronic states, 8 runs (144 to 149 atoms): 71 to 122 s each on 16 vCPUs (AMD EPYC).", "search for the step's paths with the learned potential PET-MAD and D3(BJ), 2 runs (149 to 163 atoms): 849 to 2,406 s each on 16 vCPUs (Intel Xeon).", "r²SCAN+rVV10 relaxation of a molecule in our DFT code, with the learned potential PET-MAD choosing the steps (5 atoms): 17 s on 8 vCPUs (AMD EPYC).", "r²SCAN+rVV10 single point of a molecule in our DFT code, with a search for lower electronic states (5 atoms): 21 s on 8 vCPUs (AMD EPYC).", "r²SCAN+rVV10 search for saddles and their ends in our DFT code, with the learned potential PET-MAD choosing the steps (149 atoms): 840 s on 16 vCPUs (AMD EPYC).", "rev-vdW-DF2 single point of a molecule in our DFT code, with a search for lower electronic states (5 atoms): 11 s on 8 vCPUs (AMD EPYC).", "RPBE single point of a molecule in our DFT code, with a search for lower electronic states (5 atoms): 7 s on 8 vCPUs (AMD EPYC).", "HSE06-D3(BJ) single point of a molecule in our DFT code, with a search for lower electronic states (5 atoms): 16 s on 8 vCPUs (AMD EPYC).", "rev-vdW-DF2 single point in our DFT code, with a search for lower electronic states (144 atoms): 69 s on 16 vCPUs (AMD EPYC).", "RPBE single point in our DFT code, with a search for lower electronic states (144 atoms): 60 s on 16 vCPUs (AMD EPYC).", "HSE06-D3(BJ) single point in our DFT code, with a search for lower electronic states (144 atoms): 22 s on one H200.", "rev-vdW-DF2 single points on 3 structures in our DFT code, with a search for lower electronic states (149 atoms): 308 s on 16 vCPUs (AMD EPYC).", "RPBE single points on 3 structures in our DFT code, with a search for lower electronic states (149 atoms): 254 s on 16 vCPUs (AMD EPYC).", "HSE06-D3(BJ) single points on 3 structures in our DFT code, with a search for lower electronic states (149 atoms): 66 s on one H200.", "r²SCAN+rVV10 force constants by finite differences in our DFT code, 4 runs (144 to 149 atoms): 450 to 1,025 s each on 16 vCPUs (AMD EPYC).", "r²SCAN+rVV10 force constants by finite differences in our DFT code (5 atoms): 58 s on 8 vCPUs (AMD EPYC)."]}